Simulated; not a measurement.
{"formula": "UReB3", "space_group": "P6_3/mmc", "property": "altermagnetism and spin splitting", "method": {"name": "r²SCAN", "program": "dft", "known_error": "Its classing of a given order agreed with a second analysis for all 137 antiferromagnets in our tests, so it is as sure as the calculated order and structure."}, "notes": ["The values leave out spin–orbit coupling.", "The remaining notes are on the crystal's structure and ground state.", "A partly filled 5f shell has several states in r²SCAN, and a calculation can end in one that is up to 0.1 eV per atom above the lowest, with another gap and another ranking of the magnetic orders. In our tests, r²SCAN's volumes for metals with moments on uranium ran from 4% too small to 7% too large.", "The moments on uranium are the spins alone, without the orbital moment, which opposes the spin and is usually as large or larger. The real moments on uranium, and their order, may be quite different, and in many such metals they vanish.", "DFT can miss strong correlation in the 5f bands of uranium, so the real states at the Fermi level may be quite different."], "caution": "The crystal's structure or ground state is in some doubt; see the notes after the results.", "structure": {"cell": {"a": 5.068, "c": 5.099}, "sites": [["U", "2c", "1/3", "2/3", 0.25], ["Re", "2a", 0, 0, 0], ["B", "6h", 0.7801, 0.5602, 0.25]], "relaxed_in": "r²SCAN", "starting_structure": "a measured one from the Crystallography Open Database"}, "values": {"is_altermagnet": false, "largest_spin_moment_within_a_sphere_μB": 0.53}, "ground_state": {"method": "r²SCAN", "program": "dft", "energy_above_hull_meV_per_atom": 0, "magnetic_order": "antiferromagnetic", "kind_of_order_is_decided_in_this_method": false}, "notes_on_the_results": {"notes": ["In the calculated order, spins are opposed in 1/3 of the U–U pairs at 3.88 Å and in 2/3 at 5.07 Å. The real crystal's pattern can be another.", "It isn't an altermagnet, since a translation takes one spin's atoms to the other's, which makes the two spins' bands the same at every k-point. None of the orders that were searched is one.", "The remaining notes are on the crystal's structure and ground state.", "The magnetic order is undecided, since the lowest states are too close to rank with confidence. DFT often gives a metal weak moments that the real one lacks, so this one's may not be real.", "Spin–orbit coupling takes the ground state's density of states at the Fermi level from 0.47 to 0.75 per eV per atom. So large a change may come from a sharp peak, and is then unreliable.", "Spin–orbit coupling takes the ground state's largest spin moment from 0.51 to 0.06 μB."]}}